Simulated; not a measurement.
{"formula": "HfAuSi", "space_group": "Pnma", "property": "electric field gradients and quadrupole couplings", "method": {"name": "r²SCAN", "program": "dft", "known_error": "These runs use's own PAW data, which differ from the ground state's."}, "notes": ["The gradients are for atoms at rest. Vzz is the tensor's principal value of largest size. A coupling is the size of eQVzz/h, for the isotope's tabulated quadrupole moment Q (Stone, IAEA, INDC(NDS)-0833, 2021).", "Spin–orbit coupling is left out, which can move the gradients at and beside Hf and Au. In our tests it moved some heavy elements' by next to nothing, and Bi's in Bi₂Se₃ by over half."], "caution": "Some of these results are doubtful; see the notes after them.", "structure": {"cell": {"a": 6.646, "b": 4.003, "c": 7.659}, "sites": [["Hf", "4c", 0.0158, 0.25, 0.1814], ["Au", "4c", 0.1691, 0.25, 0.5778], ["Si", "4c", 0.2702, 0.25, 0.8895]], "relaxed_in": "r²SCAN", "starting_structure": "a calculated one from the Alexandria database"}, "values": {"sites": {"Hf": {"Vzz_1e21_V_per_m2": -6.83, "asymmetry": 0.64, "isotope": "177Hf", "quadrupole_coupling_size_MHz": 557, "highest_NQR_line_MHz": 114}, "Au": {"Vzz_1e21_V_per_m2": 11.1, "asymmetry": 0.41, "Vzz_axis": "at 40° to its shortest bond (to Si)", "isotope": "197Au", "quadrupole_coupling_size_MHz": 147, "highest_NQR_line_MHz": 75.4}, "Si": {"Vzz_1e21_V_per_m2": 3.05, "asymmetry": 0.34}}}, "ground_state": {"method": "r²SCAN", "program": "dft", "energy_above_hull_meV_per_atom": 33, "magnetic_order": "none"}, "notes_on_the_results": {"notes": ["By Löwdin's projections in the DFT code, Au's d orbitals hold 9.49 electrons, and dxy + dx²−y² − (dxz + dyz)/2 − dz² is −0.04, with z along the axis of Vzz. These counts move charge from anions to cations, so they compare only between sites with like neighbours, and to about 0.03 electron. A positive imbalance makes Vzz more positive, but uneven p orbitals, which aren't counted, often outweigh it.", "The gradient at Au is less sure than the known error says. Those of linear gold(I) were 11 to 38% too small, and those of square-planar gold(III) up to 1.9 mm/s off, most of all where the measured one is near zero.", "At Hf and Si, a coarser mesh of k-points may change the gradient by up to a quarter, or by 0.04 × 10²¹ V/m² where it is small."]}, "run_times": {"this_property": ["r²SCAN single point with electric field gradients (12 atoms, 896 k-points): 94 s on 4 vCPUs (Intel Xeon).", "r²SCAN single point with electric field gradients on a coarser k-mesh as a check (12 atoms, 450 k-points): 68 s on 4 vCPUs (Intel Xeon).", "r²SCAN single point (12 atoms, 450 k-points): 16 s on 16 vCPUs (Intel Xeon).", "Together these used 15 vCPU-minutes."]}}